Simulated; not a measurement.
{"formula": "FeNiGa2", "space_group": "P4/mmm", "property": "magnetocrystalline anisotropy and orbital moments", "method": {"name": "r²SCAN with spin–orbit coupling, in the projected form, by second variation, summed by tetrahedra", "program": "dft", "known_error": "On 20 ferromagnetic metals in our tests, given their measured structures and orders, it had the measured easy direction for 16 and the anisotropy constant within a factor of two for 10, but another order can reverse its sign. r²SCAN has no unique form for spins that can tilt. On 60 random magnets with small cells, in the DFT code but with smearing, older PAW data and coarser k-meshes, the spin–orbit part in its multicollinear form, which we trust less, differed from the projected form's by a median of 21%, and had the other sign for 6. In the projected form, second variation came within 10% of self-consistent runs for 56 of the 58 of those that had both."}, "notes": ["These values belong to the calculated collinear order, which may well not be the real one, and another order would have others.", "The anisotropy is for 0 K, and includes the dipolar energy. We haven't tested the orbital moments against measurements.", "The remaining notes are on the crystal's structure and ground state.", "r²SCAN puts the magnetic metals Cr, Fe and Co too low in energy beside many of their compounds, so one that has been made can seem unstable, most of all where that element is among its competing phases.", "r²SCAN can give a metal moments that are too large, or that the real one lacks, and can choose the wrong order."], "caution": "The crystal's structure or ground state is in some doubt; see the notes after the results.", "structure": {"cell": {"a": 2.646, "c": 7.114}, "sites": [["Fe", "1a", 0, 0, 0], ["Ni", "1b", 0, 0, 0.5], ["Ga", "2h", 0.5, 0.5, 0.2637]], "relaxed_in": "r²SCAN", "starting_structure": "a calculated one from the Alexandria database"}, "values": {"anisotropy_constant_MJ_per_m3": -0.59, "anisotropy_energy_meV_per_magnetic_atom": -0.18, "easy_plane_at_right_angles_to": "c", "direction_is_clear_of_the_k_point_error": true, "field_that_turns_it_out_of_the_plane_T": 2.7, "spin_magnetisation_T": 0.54, "orbital_moments_μB": {"spins along c": {"Fe": 0.052, "Ni": 0.015}, "spins along a": {"Fe": 0.064, "Ni": 0.011}}}, "ground_state": {"method": "r²SCAN", "program": "dft", "energy_above_hull_meV_per_atom": 112, "magnetic_order": "ferromagnetic"}, "notes_on_the_results": {"notes": ["Spin–orbit coupling is added to the collinear state by second variation. In r²SCAN the spin moments within atomic spheres are Fe 2.63, Ni −0.14, Ga −0.04 μB.", "The spins lie in the plane at right angles to c. Along c they cost 0.183 meV per magnetic atom more, so K = −0.59 MJ/m³, to within about 0.02 from the k-points and how they are summed.", "In meV per magnetic atom, the energy along a less that along c is made of −0.091 from spin–orbit coupling in second variation with smearing, −0.003 from removing the smearing and −0.089 from the dipolar fields between the atoms (without a sample's shape). Half the change in each element's spin–orbit energy is Fe −0.017, Ni −0.029, Ga −0.045. That splits what two elements cause together equally between them, and would add up to the first part if second order were exact.", "Orbital moments are means over a site's atoms, projected on orthogonalised (Löwdin) atomic orbitals, in second variation, and positive where parallel to the atom's spin.", "As a magnet it has no easy axis, and so no magnetic hardness.", "The dipolar part is summed over the spin density of the run without spin–orbit coupling. It leaves out each atom's field on itself, taking an atom to be all the points that lie nearest to it.", "In its projected form, r²SCAN sees the spin density only along the direction that is being tested, so a tilt of the spins away from that direction has no exchange field.", "The finest k-mesh has 8,000 points. The directions' energies are summed on it by tetrahedra, which have no smearing but converge more slowly with the k-mesh. The density, the spin and orbital moments and the elements' shares have a Gaussian smearing of 0.1 eV. The PAW data and the cutoff, of 561 eV, are the defaults of the DFT code.", "The remaining notes are on the crystal's structure and ground state.", "The crystal's relaxation moved far from the starting structure."]}, "run_times": {"this_property": ["r²SCAN single point (4 atoms, 1,000 k-points, spin-polarised): 13 s on 4 vCPUs (Intel Xeon).", "NumPy and SciPy, dipolar sum over the spin density: 1 s on 4 vCPUs (Intel Xeon).", "r²SCAN single point with force-theorem magnetic anisotropy, continued from the converged state (4 atoms, 1,000 k-points, 8,000-point k-mesh for the non-self-consistent bands, spin-polarised): 85 s on 4 vCPUs (Intel Xeon).", "Together these used 6.6 vCPU-minutes."]}}